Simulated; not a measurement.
{"formula": "Sc3ZrRu", "space_group": "C2/m", "property": "optical response and colour of a metal", "method": {"name": "r²SCAN", "program": "dft", "known_error": "In our tests on 21 metals, its reflectance near 633 nm missed the measured one by 4 percentage points in the median, but by 19 to 28 in copper, TiN and AuAl₂, and in an earlier test by 38 in VN."}, "notes": ["The spectrum is that of independent particles, without local fields or spin–orbit coupling. The free electrons' damping isn't calculated, but taken as 0.1 eV. The transitions between bands are smeared by 0.1 eV, and their lifetimes, which would smooth peaks and dips, are left out.", "A reflectance is a flat surface's at normal incidence, and the colour is that of its mirror reflection in daylight. They and ε are means over polarisations. The film is free-standing and has that mean ε, and the sunlight is AM1.5G. The sphere is far smaller than the wavelength, and a value for a range is a mean over photon energy.", "The lowest plasmon is taken as the first energy at which ε₁ rises through zero with an ε₂ under 2, or under 5 if that zero is sharp. The strongest peak of energy loss can lie far higher. Over 8 eV ε₁ often grazes zero, so the plasmon can be many eV wide, and another zero could have counted. Its energy hasn't been tested against measurement."], "structure": {"cell": {"a": 11.68, "b": 3.298, "c": 11.199, "beta": 93.63}, "sites": [["Sc", "4i", 0.1235, 0, 0.464], ["Sc", "4i", 0.2263, 0, 0.7456], ["Sc", "4i", 0.3684, 0, 0.0244], ["Zr", "4i", 0.0301, 0, 0.1954], ["Ru", "4i", 0.4483, 0, 0.3601]], "relaxed_in": "r²SCAN", "starting_structure": "a calculated one from the Alexandria database"}, "values": {"unscreened_plasma_energy_of_free_electrons_eV": 2.17, "least_unscreened_plasma_energy_over_polarisations_eV": 1.62, "polarisation_of_plasmon_and_onset": "in the direction in which the crystal conducts best", "lowest_plasmon_eV": 13.39, "interband_onset_eV": null, "reflectance_percent": {"450 nm": 49, "550 nm": 52, "633 nm": 54, "650 nm": 54}, "permittivity_at_633_nm": {"ε1": 0.72, "ε2": 20}, "interband_ε2": {"0.5 eV": 62, "0.75 eV": 48, "1 eV": 34, "1.25 eV": 29, "1.5 eV": 25, "2 eV": 20, "3 eV": 14, "5 eV": 8.2}, "colour_CIELAB": {"L*": 77, "a*": 1, "b*": 3, "C*": 3}, "sunlight_absorbed_by_an_opaque_piece_percent": 44, "daylight_through_a_10_nm_film_percent": 25, "width_of_hyperbolic_range_eV": 0.0, "absorption_of_a_small_sphere_in_water_um2_per_um3": {"400 to 700 nm": 15, "700 to 1350 nm": 4.9}, "mean_interband_ε2_from_800_to_2500_nm": 38}, "ground_state": {"method": "r²SCAN", "program": "dft", "energy_above_hull_meV_per_atom": 35, "magnetic_order": "none"}, "notes_on_the_results": {"notes": ["The free electrons' plasma energy is 2.17 eV (2.6 along b, 2.2 at 24° from a and 1.6 at 27° from c). The plasmon is given for light polarised in the direction in which the crystal conducts best. That polarisation's ε₁ first rises through zero at 0.49 eV, but with an ε₂ of 42 that is too damped to count as a plasmon. The lowest zero that is sharp, or has little loss, is the plasmon at 13.39 eV.", "For light polarised in the direction in which the crystal conducts best, the ε₂ of the transitions between bands is already over 1 at 0.3 eV, the lowest energy that is looked at, so no onset is given. A clear window, in which it stays under 1 just above the plasmon, is looked for only where the plasmon lies under 5 eV.", "At 633 nm, by axis, ε is −3.9 + 19i nearly perpendicular to the bc plane, 2.0 + 22i at 9° from c and 4.0 + 21i along b. Depending on the polarisation, the reflectance runs from 51 to 57%, a contrast of 6 points.", "The absorption of a small sphere of it in water has no strong, clear peak between 0.5 and 5 eV, but rises to 64 μm² per μm³ by 5 eV. The sphere's plasmon needs ε₁ near −3.5 and a small ε₂.", "From 0.3 eV, the lowest energy that is looked at, to 3.25 eV, ε₁ is negative for one polarisation and positive for another, and that is the widest of several such stretches. But to count as hyperbolic it has to be larger in size than ε₂ in both, and no such range is 0.05 eV wide. Within that stretch it comes nearest at 0.34 eV, where ε is −27 + 63i along b and 36 + 86i at 45° from a."]}, "run_times": {"this_property": ["r²SCAN single point with independent-particle optics (10 atoms, 300 k-points, 174 bands, k·p interpolation between the k-points): 79 s on 16 vCPUs (AMD EPYC)."]}}